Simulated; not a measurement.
{"formula": "Li2MnV(PO4)2", "space_group": "P2_1/m", "property": "altermagnetism and spin splitting", "method": {"name": "r²SCAN+U (U = 1.7 eV on Mn and 1 eV on V)", "program": "dft", "known_error": "Its classing of a given order agreed with a second analysis for all 137 antiferromagnets in our tests, so it is as sure as the calculated order and structure."}, "notes": ["The remaining notes are on the crystal's structure and ground state.", "In our tests on oxides, the gap in r²SCAN with a U missed measured ones by 0.5 eV on average, and was about as often too wide as too narrow.", "r²SCAN+U can choose the wrong magnetic order, or give one to a crystal that really has none."], "structure": {"cell": {"a": 4.714, "b": 6.06, "c": 10.395, "beta": 90.08}, "sites": [["Li", "2a", 0, 0, 0], ["Li", "2d", 0.5, 0, 0.5], ["Mn", "2e", 0.0262, 0.25, 0.723], ["V", "2e", 0.4774, 0.25, 0.2235], ["P", "2e", 0.5895, 0.25, 0.9118], ["P", "2e", 0.9095, 0.25, 0.4074], ["O", "2e", 0.2326, 0.25, 0.4034], ["O", "2e", 0.2666, 0.25, 0.9067], ["O", "2e", 0.7123, 0.25, 0.0494], ["O", "2e", 0.7896, 0.25, 0.5451], ["O", "4f", 0.2269, 0.548, 0.6622], ["O", "4f", 0.2765, 0.5474, 0.1578]], "relaxed_in": "r²SCAN+U (U = 1.7 eV on Mn and 1 eV on V)", "starting_structure": "a calculated one from the Materials Project"}, "values": {"is_altermagnet": false, "largest_spin_moment_within_a_sphere_μB": 4.24}, "ground_state": {"method": "r²SCAN+U", "program": "dft", "energy_above_hull_meV_per_atom": 7, "magnetic_order": "antiferromagnetic"}, "notes_on_the_results": {"notes": ["In the calculated order, spins are opposed in all of the Mn–V pairs at 3.87 Å and in all at 3.89 Å. The real crystal's pattern can be another.", "It isn't an altermagnet, since an inversion takes one spin's atoms to the other's, which makes the two spins' bands the same at every k-point. None of the orders that were searched is one."]}}